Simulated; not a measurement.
{"material": "amorphous Ca₀.₆Hf₀.₄O₁.₄ on InAs", "family": "amorphous insulators on silicon, germanium and other cubic channels", "design": {"channel": "InAs", "host": "Ca", "guest": "Hf", "share": 0.4, "nitrogen": 0}, "what": "one cell of amorphous Ca₀.₆Hf₀.₄O₁.₄", "formula": "Ca27Hf18O63", "method": "Quenched from the melt with the learned potential PET-MAD, which also gave the vibrations, and relaxed with its cell in r²SCAN (our DFT code). The gap with vibrations is from one snapshot, so its difference from the gap at rest is noisy. A gap is at Γ. It passes over one filled level for every 20 anions, and up to as many empty ones that are spread over fewer than ten atoms. The optical permittivity is from r²SCAN in VASP.", "check_against_measurements": {"summary": "This method failed its check, against internal photoemission from one group on 12 channels and photoemission from seven groups on silicon. Between channels, a change in the insulator's conduction edge over the channel's valence edge was 0.68 eV off (root mean square), where 0.5 was allowed and predicting no change gives 0.70. A change of insulator was 0.69 eV off for electrons, against 0.64, and 0.87 for holes, against 0.92. Without silica, both were about twice as far off as predicting no change. Against internal photoemission, the conduction edges of insulators other than silica lay 0.5 eV too low on silicon, on average, and 0.5 eV too high on germanium. Barriers for holes were 0.7 eV too high on average, and Al₂O₃'s and HfO₂'s on silicon 0.9 to 2.3 eV too high. Nine of the alloy channels weren't compared, SiGe among them. The channel's gap, which the barrier for electrons subtracts, is unchecked, as are the density, the permittivity and the bonds.", "properties": {}}, "caveats": ["By our own rule, a cell is partly crystallised if its cations' strongest Bragg peak is over half a perfect crystal's. Glassy ones have 0.15 to 0.4 of it, and some lie between.", "The hybrid's gaps of these glasses can miss those of real films by about 2 eV either way. Silica's is 9.9 eV against a measured 8.9 (Afanas'ev and Stesmans, 2000)."], "quench_ps": 14.4, "partly_crystallised": false, "density_g_cm3": 5.177, "optical_permittivity_zz": 3.261, "gap_ev": {"r2scan": 3.716, "hse06": 4.633, "dielectric_dependent_pbe0": 5.854, "dielectric_dependent_pbe0_with_vibrations": 5.896}, "cations": {"Ca": {"anions_around": 5.667, "median_bond_angstrom": 2.341}, "Hf": {"anions_around": 5.556, "median_bond_angstrom": 2.064}}, "largest_force_left_ev_angstrom": 0.042, "structure_from_learned_potential": {"lattice_angstrom": [[11.928, 0.0, 0.0], [0.0, 11.928, 0.0], [0.0, 0.0, 11.928]], "sites_fractional": [["O", 0.1879, 0.2312, 0.2066], ["O", 0.3189, 0.7896, 0.5197], ["O", 0.7539, 0.0709, 0.1327], ["Hf", 0.1812, 0.2771, 0.0404], ["O", 0.6787, 0.1592, 0.6837], ["O", 0.4471, 0.2285, 0.2331], ["Hf", 0.6378, 0.9567, 0.0981], ["Hf", 0.2876, 0.5909, 0.2275], ["Ca", 0.1509, 0.0477, 0.2316], ["O", 0.0505, 0.175, 0.0127], ["Ca", 0.5362, 0.6853, 0.0467], ["O", 0.6808, 0.906, 0.9266], ["O", 0.2827, 0.2697, 0.4239], ["Hf", 0.6359, 0.4858, 0.9034], ["Hf", 0.3179, 0.3291, 0.271], ["O", 0.9912, 0.5752, 0.6245], ["Ca", 0.0864, 0.8824, 0.6779], ["Hf", 0.2822, 0.0998, 0.7655], ["O", 0.6109, 0.3114, 0.8979], ["O", 0.4084, 0.5748, 0.1102], ["Ca", 0.2375, 0.0927, 0.4883], ["Ca", 0.6916, 0.8402, 0.3388], ["Ca", 0.0616, 0.2932, 0.35], ["Hf", 0.6245, 0.8057, 0.8041], ["O", 0.3407, 0.3413, 0.0714], ["O", 0.6894, 0.3254, 0.2314], ["Ca", 0.2976, 0.5127, 0.9716], ["O", 0.8225, 0.1095, 0.8986], ["O", 0.8855, 0.5006, 0.1027], ["O", 0.1567, 0.656, 0.3454], ["Ca", 0.3876, 0.1434, 0.0699], ["O", 0.4624, 0.7532, 0.7302], ["O", 0.119, 0.3976, 0.5465], ["O", 0.0894, 0.8808, 0.481], ["Hf", 0.291, 0.3674, 0.5717], ["O", 0.4429, 0.8268, 0.9667], ["Ca", 0.9401, 0.4217, 0.9406], ["O", 0.449, 0.1342, 0.7693], ["O", 0.7837, 0.4717, 0.8266], ["Ca", 0.7254, 0.1293, 0.3213], ["O", 0.5925, 0.9846, 0.2577], ["O", 0.1168, 0.4194, 0.0125], ["O", 0.9782, 0.721, 0.0545], ["Hf", 0.3357, 0.8076, 0.8458], ["Ca", 0.8687, 0.9233, 0.8673], ["Ca", 0.1231, 0.0092, 0.9603], ["Ca", 0.5297, 0.433, 0.1817], ["O", 0.1963, 0.6392, 0.084], ["O", 0.4009, 0.4797, 0.3092], ["O", 0.2685, 0.1926, 0.9078], ["Hf", 0.0945, 0.6998, 0.9313], ["O", 0.7946, 0.9796, 0.4315], ["Ca", 0.3776, 0.5755, 0.7163], ["Ca", 0.0318, 0.1681, 0.6648], ["O", 0.9733, 0.9883, 0.2805], ["O", 0.9351, 0.9978, 0.624], ["O", 0.9213, 0.2204, 0.2215], ["Hf", 0.2179, 0.8149, 0.3801], ["O", 0.1996, 0.839, 0.9431], ["O", 0.4479, 0.3115, 0.626], ["O", 0.9793, 0.3308, 0.7559], ["O", 0.2801, 0.9759, 0.3488], ["Ca", 0.8747, 0.6431, 0.7551], ["Ca", 0.7931, 0.6619, 0.1027], ["O", 0.9461, 0.4396, 0.3188], ["O", 0.7686, 0.809, 0.7279], ["O", 0.2577, 0.6593, 0.8387], ["O", 0.2318, 0.1977, 0.6454], ["O", 0.1901, 0.4496, 0.2524], ["Hf", 0.8452, 0.368, 0.1987], ["O", 0.2465, 0.4267, 0.7348], ["Ca", 0.7837, 0.2744, 0.7995], ["Hf", 0.8938, 0.1345, 0.0545], ["O", 0.3092, 0.928, 0.7296], ["O", 0.4708, 0.4972, 0.859], ["Hf", 0.5299, 0.1676, 0.6047], ["O", 0.003, 0.7905, 0.8217], ["O", 0.649, 0.661, 0.8835], ["O", 0.3522, 0.739, 0.2855], ["Hf", 0.448, 0.8779, 0.5953], ["Ca", 0.0445, 0.5468, 0.4491], ["O", 0.5755, 0.9409, 0.7016], ["O", 0.4181, 0.0407, 0.5479], ["Ca", 0.4273, 0.3157, 0.8268], ["O", 0.8271, 0.2924, 0.0334], ["Ca", 0.4332, 0.6517, 0.4406], ["O", 0.8604, 0.7646, 0.2548], ["O", 0.0489, 0.1352, 0.4634], ["O", 0.9522, 0.9621, 0.0431], ["O", 0.259, 0.0195, 0.0872], ["O", 0.1354, 0.8468, 0.2208], ["Ca", 0.2954, 0.8408, 0.1141], ["Ca", 0.0452, 0.5538, 0.1746], ["Hf", 0.9745, 0.8531, 0.177], ["Ca", 0.6486, 0.2332, 0.0668], ["O", 0.5522, 0.8082, 0.486], ["Ca", 0.6122, 0.0755, 0.8449], ["O", 0.5479, 0.0762, 0.0227], ["Hf", 0.0755, 0.4572, 0.7077], ["O", 0.5929, 0.1566, 0.454], ["O", 0.6528, 0.7925, 0.144], ["O", 0.0363, 0.561, 0.8479], ["Hf", 0.9637, 0.9918, 0.4498], ["Ca", 0.7442, 0.978, 0.6114], ["O", 0.6456, 0.5203, 0.0642], ["Ca", 0.4594, 0.0706, 0.35], ["O", 0.3515, 0.5176, 0.5435], ["O", 0.1199, 0.0418, 0.7756]]}, "structure_after_r2scan": {"lattice_angstrom": [[11.822, -0.236, -0.21], [-0.236, 11.937, -0.053], [-0.21, -0.053, 12.063]], "sites_fractional": [["O", 0.1851, 0.2416, 0.2213], ["O", 0.3007, 0.7896, 0.5262], ["O", 0.7356, 0.0445, 0.1427], ["Hf", 0.2101, 0.24, 0.0501], ["O", 0.679, 0.1697, 0.6822], ["O", 0.4032, 0.1882, 0.3187], ["Hf", 0.6072, 0.9405, 0.0708], ["Hf", 0.3018, 0.5854, 0.2043], ["Ca", 0.1525, 0.0565, 0.2354], ["O", 0.058, 0.152, 0.0506], ["Ca", 0.5374, 0.674, 0.01], ["O", 0.6738, 0.9003, 0.908], ["O", 0.2561, 0.3146, 0.4321], ["Hf", 0.6508, 0.4838, 0.8901], ["Hf", 0.3241, 0.3322, 0.2845], ["O", 0.9797, 0.5725, 0.6472], ["Ca", 0.0421, 0.888, 0.6643], ["Hf", 0.2799, 0.1, 0.7543], ["O", 0.6219, 0.3141, 0.8863], ["O", 0.4085, 0.5658, 0.084], ["Ca", 0.2647, 0.1268, 0.4595], ["Ca", 0.7084, 0.8389, 0.2996], ["Ca", 0.0677, 0.3068, 0.3545], ["Hf", 0.6413, 0.8061, 0.7768], ["O", 0.3729, 0.308, 0.1114], ["O", 0.6763, 0.316, 0.2089], ["Ca", 0.2745, 0.507, 0.9476], ["O", 0.8053, 0.1132, 0.9232], ["O", 0.8951, 0.4963, 0.1138], ["O", 0.1138, 0.6636, 0.3672], ["Ca", 0.4299, 0.1264, 0.1411], ["O", 0.4638, 0.7631, 0.7431], ["O", 0.106, 0.4004, 0.5653], ["O", 0.063, 0.8823, 0.4672], ["Hf", 0.2867, 0.3796, 0.5833], ["O", 0.4543, 0.8418, 0.9922], ["Ca", 0.9665, 0.411, 0.9634], ["O", 0.4522, 0.1402, 0.7556], ["O", 0.8081, 0.4667, 0.8404], ["Ca", 0.716, 0.1397, 0.3148], ["O", 0.5126, 0.9602, 0.2047], ["O", 0.1505, 0.3758, 0.9947], ["O", 0.9764, 0.721, 0.0502], ["Hf", 0.3428, 0.8221, 0.8673], ["Ca", 0.8628, 0.9401, 0.8689], ["Ca", 0.1227, 0.0082, 0.9508], ["Ca", 0.5291, 0.4336, 0.1546], ["O", 0.1882, 0.6296, 0.08], ["O", 0.4199, 0.4859, 0.2953], ["O", 0.2716, 0.1839, 0.8957], ["Hf", 0.1026, 0.708, 0.9414], ["O", 0.7894, 0.9809, 0.3989], ["Ca", 0.3794, 0.5892, 0.7251], ["Ca", 0.0426, 0.1818, 0.6397], ["O", 0.965, 0.0037, 0.247], ["O", 0.9251, 0.0268, 0.5901], ["O", 0.8952, 0.2132, 0.2552], ["Hf", 0.1968, 0.8102, 0.3864], ["O", 0.214, 0.8492, 0.9665], ["O", 0.4483, 0.316, 0.6151], ["O", 0.9845, 0.3208, 0.7617], ["O", 0.2757, 0.9657, 0.3492], ["Ca", 0.877, 0.6454, 0.7765], ["Ca", 0.798, 0.6531, 0.0928], ["O", 0.9374, 0.4409, 0.3311], ["O", 0.7899, 0.8223, 0.7137], ["O", 0.267, 0.6735, 0.8508], ["O", 0.2364, 0.2041, 0.6363], ["O", 0.1972, 0.4619, 0.2504], ["Hf", 0.8407, 0.3654, 0.2051], ["O", 0.248, 0.438, 0.7465], ["Ca", 0.7987, 0.2709, 0.7995], ["Hf", 0.8998, 0.1141, 0.0974], ["O", 0.318, 0.9314, 0.7459], ["O", 0.48, 0.499, 0.8558], ["Hf", 0.5276, 0.172, 0.6028], ["O", 0.0113, 0.7994, 0.8302], ["O", 0.671, 0.6571, 0.8512], ["O", 0.3309, 0.7303, 0.2885], ["Hf", 0.4312, 0.881, 0.6079], ["Ca", 0.0185, 0.5476, 0.4727], ["O", 0.5833, 0.943, 0.6886], ["O", 0.4053, 0.0407, 0.5579], ["Ca", 0.4335, 0.3129, 0.8263], ["O", 0.8586, 0.28, 0.0579], ["Ca", 0.4201, 0.6585, 0.4414], ["O", 0.8643, 0.7583, 0.2468], ["O", 0.069, 0.1354, 0.4383], ["O", 0.9476, 0.9541, 0.0337], ["O", 0.2629, 0.0547, 0.0911], ["O", 0.1327, 0.8483, 0.2167], ["Ca", 0.3157, 0.8725, 0.1433], ["Ca", 0.0421, 0.5777, 0.2083], ["Hf", 0.9746, 0.8513, 0.166], ["Ca", 0.6763, 0.2181, 0.0354], ["O", 0.5257, 0.8307, 0.4824], ["Ca", 0.6107, 0.0738, 0.833], ["O", 0.5448, 0.0821, 0.0045], ["Hf", 0.0716, 0.4568, 0.7222], ["O", 0.6053, 0.1171, 0.466], ["O", 0.6561, 0.7838, 0.1222], ["O", 0.0554, 0.5589, 0.8667], ["Hf", 0.9603, 0.0045, 0.4265], ["Ca", 0.7297, 0.0021, 0.5757], ["O", 0.6534, 0.5243, 0.0472], ["Ca", 0.4665, 0.0001, 0.378], ["O", 0.3542, 0.5288, 0.5541], ["O", 0.1138, 0.0412, 0.7598]]}, "run_times": ["r²SCAN and HSE06 on the channel's crystal in our DFT code (8 atoms): 52 s on 16 vCPUs (AMD EPYC).", "melt, quench and vibrations of the glass with PET-MAD, 6 runs (108 atoms): 1,564 to 2,542 s each on 4 vCPUs (AMD EPYC).", "r²SCAN relaxation of the glass in our DFT code, 6 runs (108 atoms): 190 to 633 s each on 16 vCPUs (AMD EPYC, Intel Xeon).", "levels of the glass in our DFT code, once with HSE06 and twice with dielectric-dependent PBE0, 6 runs (108 atoms): 453 to 905 s each on 16 vCPUs (AMD EPYC, Intel Xeon).", "melt and quench of the insulator on the channel with PET-MAD, 10 runs (256 atoms): 740 to 1,369 s each on 16 vCPUs (AMD EPYC, Intel Xeon).", "r²SCAN relaxation of the stack in our DFT code, 10 runs (256 atoms): 409 to 1,221 s each on 16 vCPUs (AMD EPYC, Intel Xeon)."]}